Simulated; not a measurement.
{"material": "amorphous Al₅₁Mg₂₉Y₂₀ oxynitride with 11% N", "nominal_atomic_percent": {"Al": 22.33, "Mg": 12.7, "N": 6.18, "O": 50.04, "Y": 8.76}, "how_its_cells_were_made": "The learned potential PET-MAD-S 1.6 cooled 6 melts of about 98 atoms (starting temperature 3300 to 4200 K) at 74 to 92 K/ps, with its pressure corrected to DFT's, to 45% of their starting temperature, and then to 300 K in a few ps. VASP, in r²SCAN+rVV10 without spin, then relaxed each glass's atoms and volume at 0 K. Springs kept the hot anions from pairing. So fast a quench leaves more disorder than a real glass has, and the composition may really crystallise or unmix.", "cells": 6, "density": {"method": "The volume that VASP's r²SCAN+rVV10 gave after the learned potential's quench.", "known_error": "It was 4% from the measured density (root mean square) in 45 oxide glasses and dense films.", "g_per_cm3": 3.57}, "thermal_conductivity": {"method": "Calculated by the harmonic theory of Allen and Feldman, in r²SCAN+rVV10 without spin, by our plane-wave PAW DFT code. That relaxed each cell's atoms again at its volume, to 0.003 eV/Å, and found its force constants by perturbation theory, at 500 eV and Γ. They were interpolated to 4×4×4 wavevectors, with the long-ranged forces of the Born charges. A mode's diffusivity sums its couplings to the others by the heat flux, and we gave that sum's delta function a Gaussian's standard deviation of 1.3 to 1.4 meV, which is four spacings of the lower half of the modes. The modes have Bose–Einstein statistics, and the structure is frozen at every temperature. Anharmonicity, the long free paths of sound waves, any electrons' heat and a film's interfaces are left out.", "known_error": "It usually reads low, and it failed its check on films. For about 55 bulk oxide glasses at room temperature, it gave a median 0.8 of the measured value, and 0.65 to 1.1 for eight in ten. About a quarter of those were measured as diffusivities, which we multiplied by our own heat capacities. For 19 oxide and nitride films the median was 0.8 too, but that range was 0.5 to 1.6, and it predicted the changes between one laboratory's films no better than assuming none. In–Zn and In–Ga–Zn oxides read 0.45 to 0.75, and no oxide of Hf or Zr could be checked. Other temperatures are nearly unchecked, and the cold values can be much lower still, as Si₃N₄'s was at 100 K.", "numerical_tests": "In tests on three to fourteen oxide cells each, other k-points, a higher cutoff or HSE06 moved the value at 300 K by under 2%. Twice the atoms moved Al₂O₃'s by 2%, and SiO₂'s by −1 ± 8%. VASP's force constants, with our own sum, agreed within 3% in two cells.", "cautions": ["Some of these results are doubtful; see the notes after them."], "at_300_k_w_per_m_k": 1.16, "its_standard_error_over_the_cells": 0.02, "by_cell_at_300_k_w_per_m_k": {"1": 1.12, "2": 1.18, "3": 1.21, "4": 1.1, "5": 1.16, "6": 1.21}, "thermal_diffusivity_at_300_k_mm2_per_s": 0.482, "by_temperature_w_per_m_k": {"100 K": 0.496, "150 K": 0.751, "200 K": 0.937, "250 K": 1.07, "300 K": 1.16, "400 K": 1.28, "500 K": 1.35, "600 K": 1.39}, "notes_on_the_results": {"cautions": ["In cell 4, some interpolated modes away from Γ are imaginary, and are left out."]}}, "minimum_thermal_conductivity": {"method": "Cahill and Pohl's formula, for comparison, with the speeds of sound from Voigt's averages of VASP's r²SCAN+rVV10 elastic constants. For those a learned potential proposed how the ions follow a strain.", "known_error": "For about 75 oxides and nitrides, the value at 300 K was a median 1.0 times the measured one, and 0.7 to 1.6 for eight in ten. Such cells' Young's moduli average about a fifth under the measured ones, so the speeds are probably a tenth low.", "longitudinal_and_transverse_speeds_km_per_s": [7.01, 3.78], "at_300_k_w_per_m_k": 1.2, "at_high_temperature_w_per_m_k": 1.5}, "thermodynamics": {"method": "Our harmonic sums over the same r²SCAN+rVV10 modes of our DFT code, at constant volume.", "known_error": "They weren't checked against measurements. They leave out anharmonicity, expansion, the glass transition and the configurational entropy.", "heat_capacity_j_per_g_k": {"100 K": 0.225, "150 K": 0.375, "200 K": 0.502, "250 K": 0.601, "300 K": 0.676, "400 K": 0.776, "500 K": 0.835, "600 K": 0.872}, "vibrational_entropy_at_300_k_j_per_k_and_mole_of_atoms": 15.7, "zero_point_energy_mev_per_atom": 80.2}, "vibrations": {"method": "Our sums over the same harmonic r²SCAN+rVV10 modes and Allen–Feldman diffusivities of our DFT code, with the cells pooled. A participation ratio is 1 where all atoms share a mode's energy equally.", "known_error": "They weren't checked against measurements. In four cells of various glasses, VASP's wavenumbers agreed within about 5 cm⁻¹ (root mean square). So small a cell describes the lowest band poorly, and overstates a localised mode's participation ratio.", "columns": ["per cent of the modes", "their mean diffusivity in mm²/s", "per cent of the conductivity at 300 K", "their mean participation ratio at Γ", "per cent of the infrared intensity at Γ, by the Born charges of every cell"], "by_wavenumber_per_cm": {"0 to 50": [0.5, 1.93, 3.1, 0.1, 0.1], "50 to 100": [3.5, 0.8, 8.3, 0.21, 0.8], "100 to 150": [6.4, 0.611, 11.2, 0.28, 1.8], "150 to 200": [7.5, 0.58, 12.2, 0.39, 2.7], "200 to 250": [7.9, 0.557, 11.9, 0.46, 3.3], "250 to 300": [8.0, 0.537, 11.0, 0.48, 4.1], "300 to 350": [8.2, 0.517, 10.3, 0.47, 6.1], "350 to 400": [7.6, 0.478, 8.4, 0.47, 6.3], "400 to 450": [7.2, 0.422, 6.5, 0.44, 7.4], "450 to 500": [6.8, 0.373, 5.0, 0.41, 8.8], "500 to 550": [5.9, 0.313, 3.3, 0.36, 8.2], "550 to 600": [5.3, 0.287, 2.5, 0.34, 8.3], "600 to 650": [4.9, 0.241, 1.8, 0.28, 7.0], "650 to 700": [4.2, 0.217, 1.2, 0.25, 7.5], "700 to 750": [4.4, 0.207, 1.1, 0.2, 9.1], "750 to 800": [4.2, 0.214, 0.9, 0.2, 7.3], "800 to 850": [3.5, 0.244, 0.8, 0.17, 5.4], "850 to 900": [2.1, 0.229, 0.4, 0.11, 3.3], "900 to 950": [1.5, 0.161, 0.2, 0.07, 2.2], "950 to 1000": [0.4, 0.067, 0.0, 0.03, 0.4]}}, "dielectric_response": {"method": "Perturbation theory in r²SCAN+rVV10 by our DFT code, on a shifted 2×2×2 mesh, with the ions' part from the harmonic modes at Γ. One soft mode can dominate that part in a cell, so these are medians over every cell.", "known_error": "These weren't themselves checked against measurements. In 356 oxide cells both constants were a median 2% above those of a method in VASP, whose static constant erred by about 25% against measured oxides. That one was 1.6 to 1.8 times too high for five of nine films with much La or Zr, and only 0.4 to 0.6 of the four highest measured constants, those of Nb₂O₅, SrTa₂O₆, LaLuO₃ and a bismuth borate.", "electronic_dielectric_constant": 3.23, "static_dielectric_constant": 11.9, "mean_born_charges_e": {"Al": 2.59, "Mg": 2.01, "N": -2.27, "O": -2.0, "Y": 3.59}}, "run_times": ["r²SCAN+rVV10 relaxation, perturbation theory with a field and Allen–Feldman sums in our DFT code, 6 runs (96 to 103 atoms): 380 to 449 s each on 16 vCPUs (AMD EPYC)."]}